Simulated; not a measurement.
{"formula": "BaRhGa", "space_group": "P4/nmm", "property": "relaxed structure and formation energy", "method": {"name": "r²SCAN+rVV10", "program": "dft", "known_error": "On layered crystals in our tests, it missed measured formation enthalpies by 0.08 eV per atom and volumes by 1.9% on average. Its competing phases and elements may have used one too. Put on one zero, their energies agreed within 0.13 meV per atom in nine of ten, but about one magnetic run in fifty ended in another state."}, "notes": ["A learned potential took the relaxation's first steps, and DFT finished it. No distortion of lower symmetry was looked for, except any that an order of spins or orbitals brings, so the crystal may be unstable against one.", "The hull is built from a list of measured and predicted phases of these elements, in the same method. Most of those were relaxed by a learned potential and then loosely by DFT, which in a few left the potential's cell as it was.", "In our tests the cohesive energies of 22 transition metals missed by 0.4 eV per atom on average, and a compound carries its elements' errors in proportion.", "The formation energy is relative to bcc Ba, fcc Rh and α-Ga.", "Our list of phases has no other structure of this formula, so none was compared."], "caution": "Some of these results are doubtful; see the notes after them.", "values": {"formation_energy_eV_per_atom": -0.637, "energy_above_hull_meV_per_atom": 0, "cohesive_energy_eV_per_atom": 4.33, "band_gap_eV": 0.0, "states_at_fermi_level_per_eV_per_atom": 0.18, "unenhanced_sommerfeld_coefficient_mJ_per_K2_per_mol_of_atoms": 0.42, "density_g_per_cm3": 6.52, "volume_Å3_per_atom": 26.33, "magnetic_order": "none", "dimensions_of_bonding": 2, "is_polar": false, "nearest_neighbours_Å": {"Rh–Ga": 2.51, "Ba–Rh": 3.29}, "neighbours": {"Ba": "4 Rh at 3.29 Å and 4 Ga at 3.38 Å", "Rh": "4 Ga at 2.51 Å, 4 Rh at 3.14 Å and 4 Ba at 3.29 Å", "Ga": "4 Rh at 2.51 Å and 4 Ba at 3.38 Å"}, "shortest_distances_of_other_pairs_Å": {"Ga–Ga": 3.92}, "lowest_mixture_of_other_formulas": [{"formula": "BaRh2Ga2", "space_group": "Fddd", "share_of_atoms": 0.774, "formation_energy_eV_per_atom": -0.729, "structure_is_by_analogy": true}, {"formula": "Ba6Rh", "space_group": "Pnma", "share_of_atoms": 0.167, "formation_energy_eV_per_atom": -0.14, "structure_is_from": "Alexandria"}, {"formula": "Ba3Ga2", "space_group": "C2/c", "share_of_atoms": 0.059, "formation_energy_eV_per_atom": -0.416, "structure_is_by_analogy": true}], "energy_above_that_mixture_meV_per_atom": -25}, "structure": {"origin_choice": 2, "cell": {"a": 4.444, "c": 8.001}, "sites": [["Ba", "2c", 0.25, 0.25, 0.3025], ["Rh", "2a", 0.75, 0.25, 0], ["Ga", "2c", 0.25, 0.25, 0.854]], "relaxed_in": "r²SCAN+rVV10", "before_relaxation": {"source": "a calculated one from the Open Quantum Materials Database", "space_group": "P4/nmm", "origin_choice": 2, "cell": {"a": 4.5, "c": 8.163}, "sites": [["Ba", "2c", 0.25, 0.25, 0.3021], ["Rh", "2a", 0.75, 0.25, 0], ["Ga", "2c", 0.25, 0.25, 0.8551]]}}, "notes_on_the_results": {"notes": ["The states at the Fermi level are averaged over about 0.1 eV. Its bands overlap so little that this average may be what gives it most of them, so they and the Sommerfeld coefficient are only rough.", "The strongest bonds, judged by their lengths, form layers, and the shortest contact between those is Ba–Ga at 4.41 Å.", "The relaxed crystal is itself among the listed phases, one from OQMD.", "No lower state came from starting with parallel spins.", "It has no gap, as the valence and conduction bands overlap, by at least 0.14 eV.", "Its bands, in r²SCAN+rVV10, touch or overlap only slightly, and that functional can close a real gap."]}, "run_times": {"relaxation_and_ground_state": ["The learned potential PET-MAD, first guess at the structure, which DFT may not use (6 atoms): 16 s on 4 vCPUs (Intel Xeon).", "r²SCAN+rVV10 single point, 5 runs (6 atoms): from 7 s (192 k-points, spin-polarised, light settings) to 16 s (576 k-points) on 4 vCPUs (AMD EPYC), summing to 48 s.", "r²SCAN+rVV10 relaxation (6 atoms, 294 k-points, 5 steps): 9 s on 16 vCPUs (AMD EPYC).", "r²SCAN+rVV10 single point with band energies, 2 runs (6 atoms, 294 k-points): 10 s (bands at 148 k-points) and 10 s (bands at 418 k-points) on 16 vCPUs (AMD EPYC).", "r²SCAN+rVV10 single point with band energies, 2 runs (6 atoms, 294 k-points): 6 s (bands at 6 k-points) and 7 s (bands at 17 k-points) on 4 vCPUs (AMD EPYC).", "Together these used 13 vCPU-minutes."]}}